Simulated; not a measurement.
{"material": "amorphous SiO₂/largely crystalline HfO₂ with an oxide layer of Be, at 3.6×10¹⁴ cations/cm²", "family": "thinner and thicker dipole layers between amorphous silica and largely crystalline hafnia", "design": {"dopant": "Be", "codopant": null, "share": 50, "cations": 4}, "added_cations_1e14_per_cm2": {"Be": 3.63}, "method": "Learned potentials made this structure. NEP89 quenched the two films, and PET-MAD relaxed them, and then, with every mass set to 25 u, melted the middle of the stack at 5000 K, held it at 3200 K for 4.5 ps, cooled it to 1400 K in 9 ps and then to 100 K, and relaxed it. r²SCAN at 500 eV (PAW, Γ point, dipole correction) then relaxed it for up to 12 steps, towards 0.12 eV/Å. Atoms tagged 0 stayed where the potentials put them, and those tagged 2 moved as one body. The undoped stacks' and crystalline oxides' values were calculated beforehand in the DFT code, with the same PAW files. A threshold shift is the vacuum step of a blank, which is the same stack with a layer of HfO₂, less this stack's. The blank's layer has as many cations as this one. What HSE06 adds to the blank is taken from a blank with eight. No cell was tested for whether bonds still join the silica to the hafnia.", "check_against_measurements": "At this dose the method failed its check. With La, Al and Y, mean shifts from the blank were 0.165 V off, where predicting no shift gives 0.166, though the three came out in the measured order. From the stack with no layer, which wasn't the check's zero, they were 0.05 V off. The measured values were interpolated or scaled from other doses, and the other elements and quantities are unchecked at this one. No measured shift was compared for Be.", "limits": "There is no silicon channel, gate metal or fixed charge, and the layer was put at the interface by hand. The potentials have no explicit long-range electrostatics. PET-MAD's energies favour large dipoles more than r²SCAN's do, so it probably exaggerates differences between layers. The slab's free faces can set its gap. The melt's height is fixed by an assumed volume for each oxide, which the added thickness mostly repeats.", "note": "This is one small glass. Its step scatters from glass to glass by 0.6 to 1.2 V, depending on the layer, so only the mean of many is a prediction. A state's shares are as the DFT code divides it among the atoms, and another division would give other shares.", "zero_of_the_shifts": "The blank only adds HfO₂ to HfO₂, which should shift nothing, yet its vacuum step lies 0.21 ± 0.05 V from that of the stack with no layer, for an unknown cause. So the zero of these shifts is unsure by about that much, and those from the blank were mostly more negative than the measured ones.", "threshold_shift_of_all_cells_V": {"mean": 0.007, "standard_error": 0.064, "cells": 128, "mean_from_the_stack_with_no_layer": 0.22}, "r2SCAN": {"vacuum_step_hafnia_less_silica_eV": -2.08, "slab_gap_eV": 3.506, "highest_filled_state_shares": {"O": 0.95, "Si": 0.03, "Hf": 0.01, "Be": 0.01}, "lowest_empty_state_shares": {"O": 0.39, "Si": 0.01, "Hf": 0.6, "Be": 0.0}, "threshold_shift_V": 0.706, "largest_force_left_eV_per_angstrom": 0.112, "dopants": {"Be": {"effective_coordination_number": 2.79, "oxygen_bond_angstrom": 1.543, "share_of_its_oxygens_on_Si": 0.82, "share_of_its_oxygens_on_Hf": 0.45}}, "Si_O_Si_bridges": 39, "oxygens_on_one_Si": 18, "O_O_bonds": 0}, "structure_from_the_learned_potentials": {"cell_angstrom": [10.5, 10.5, 27.0], "elements": "O O O O Si O Si O O O O O Si O O Si Si Si O Si Si O O O Si O Si O O Si O O O Si O O O O O Si Si O O Si O O O O O Si Si O O O O O O Si Si O Si O O O Si Si O O Si O O Si O Hf Hf O O O O O O O O O O O O Hf O O Hf Hf O O O Hf Hf O O Hf O Hf Hf O Hf Hf Hf Hf O O Hf O Hf O O O O O O O O O O Hf O O O O Hf Hf Hf Hf O O O O Hf O Hf O O Hf O O Be Be O Be Be O O O", "tags": "01001111001000010100011011110001001000001110110010001011111100011010110121211222221112211222122211121112112111222212111121112122211212222221211111111111", "positions_angstrom": [[7.958, 3.794, 7.689], [6.346, 8.596, 10.0], [5.118, 6.359, 5.389], [9.864, 5.05, 6.138], [3.106, 9.14, 9.726], [0.754, 2.995, 9.8], [5.317, 0.882, 12.914], [4.759, 7.131, 13.082], [9.252, 0.925, 7.84], [0.346, 1.408, 5.707], [5.6, 2.255, 12.148], [6.62, 9.999, 7.703], [1.799, 3.466, 8.651], [5.679, 4.941, 7.477], [5.818, 0.955, 5.53], [0.6, 9.639, 10.999], [1.825, 1.175, 6.385], [5.665, 5.77, 12.825], [1.164, 7.209, 6.596], [4.845, 2.131, 6.08], [5.746, 4.946, 5.845], [5.952, 3.68, 9.776], [5.765, 10.177, 11.935], [1.703, 10.051, 6.39], [1.054, 3.028, 11.383], [7.111, 6.273, 12.407], [8.392, 7.174, 12.011], [7.922, 3.425, 11.496], [5.318, 7.782, 7.718], [0.31, 5.913, 7.17], [3.46, 8.271, 6.044], [3.787, 0.573, 13.465], [8.858, 8.914, 8.869], [5.643, 9.071, 8.652], [3.638, 7.799, 10.554], [2.117, 8.838, 8.469], [7.311, 4.863, 5.38], [4.976, 3.59, 5.328], [1.847, 2.175, 7.673], [2.095, 8.552, 6.87], [9.569, 7.571, 9.448], [9.831, 2.46, 15.87], [7.759, 0.32, 10.209], [9.296, 1.217, 6.21], [4.545, 5.373, 11.515], [3.21, 3.88, 9.351], [4.357, 10.012, 8.97], [9.771, 6.56, 8.195], [8.643, 6.742, 10.463], [6.4, 3.652, 8.161], [5.002, 7.804, 6.118], [8.697, 2.614, 5.634], [0.294, 8.142, 10.392], [8.28, 0.032, 5.661], [10.362, 0.203, 10.031], [0.13, 9.912, 12.521], [6.264, 0.763, 14.279], [9.016, 0.013, 9.163], [6.997, 9.632, 11.067], [2.197, 6.748, 12.632], [6.719, 10.214, 6.065], [3.318, 1.574, 5.807], [5.481, 2.404, 7.59], [7.989, 8.777, 12.006], [0.846, 7.825, 16.592], [8.514, 4.124, 6.192], [2.211, 9.917, 10.833], [6.064, 8.851, 5.441], [8.953, 3.191, 12.664], [5.88, 4.725, 14.036], [1.253, 4.799, 7.902], [3.597, 6.858, 11.908], [6.3, 2.567, 19.848], [8.975, 9.921, 17.41], [7.764, 2.565, 21.241], [7.075, 9.235, 16.68], [7.807, 4.422, 17.467], [1.046, 6.067, 19.851], [1.047, 9.572, 19.848], [1.049, 2.57, 19.858], [9.022, 9.58, 19.65], [3.81, 7.821, 21.607], [7.593, 0.923, 17.641], [9.418, 10.168, 15.485], [1.454, 4.528, 14.844], [6.617, 4.313, 21.67], [3.774, 9.582, 19.651], [10.08, 0.662, 13.938], [1.519, 1.129, 14.212], [3.809, 4.319, 21.617], [5.186, 7.816, 20.141], [7.769, 6.064, 21.239], [9.39, 4.414, 13.576], [1.372, 7.82, 21.66], [9.025, 2.568, 19.658], [5.18, 0.818, 20.14], [6.269, 4.675, 16.045], [10.104, 8.052, 17.814], [4.968, 0.952, 18.074], [10.431, 0.82, 20.143], [4.322, 1.749, 15.811], [5.662, 7.894, 16.271], [2.832, 0.236, 15.497], [6.622, 7.815, 21.666], [3.564, 5.924, 17.606], [5.987, 0.582, 16.382], [7.769, 9.569, 21.237], [3.751, 2.522, 17.587], [10.097, 0.92, 18.054], [2.058, 1.662, 16.814], [2.519, 6.067, 21.237], [6.296, 9.567, 19.851], [2.517, 2.569, 21.245], [9.056, 4.319, 21.614], [9.66, 7.018, 12.948], [1.365, 0.817, 21.669], [6.948, 2.64, 15.859], [4.98, 7.56, 18.021], [1.49, 9.165, 15.938], [10.274, 4.357, 17.805], [9.056, 0.817, 21.615], [5.057, 4.203, 17.752], [2.504, 4.188, 17.547], [9.069, 6.017, 17.355], [6.614, 0.818, 21.666], [4.69, 6.078, 15.941], [3.807, 0.82, 21.613], [1.368, 4.321, 21.672], [10.434, 7.82, 20.138], [8.696, 2.573, 17.483], [0.562, 5.648, 13.371], [10.433, 4.317, 20.146], [4.544, 9.558, 15.858], [9.024, 6.07, 19.654], [9.061, 7.821, 21.607], [3.776, 6.065, 19.654], [2.518, 9.572, 21.235], [3.774, 2.572, 19.659], [5.181, 4.314, 20.145], [2.058, 7.088, 17.335], [6.298, 6.063, 19.855], [1.002, 3.438, 16.322], [7.325, 6.487, 16.264], [8.427, 1.913, 13.617], [4.429, 4.238, 10.137], [7.185, 1.996, 14.467], [10.404, 6.675, 15.863], [6.539, 2.978, 11.141], [2.532, 1.34, 12.971], [10.292, 2.3, 12.208], [2.362, 2.241, 11.835], [0.993, 4.566, 11.816]]}, "structure_after_r2SCAN": {"cell_angstrom": [10.5, 10.5, 27.0], "elements": "O O O O Si O Si O O O O O Si O O Si Si Si O Si Si O O O Si O Si O O Si O O O Si O O O O O Si Si O O Si O O O O O Si Si O O O O O O Si Si O Si O O O Si Si O O Si O O Si O Hf Hf O O O O O O O O O O O O Hf O O Hf Hf O O O Hf Hf O O Hf O Hf Hf O Hf Hf Hf Hf O O Hf O Hf O O O O O O O O O O Hf O O O O Hf Hf Hf Hf O O O O Hf O Hf O O Hf O O Be Be O Be Be O O O", "tags": "01001111001000010100011011110001001000001110110010001011111100011010110121211222221112211222122211121112112111222212111121112122211212222221211111111111", "positions_angstrom": [[7.958, 3.794, 7.689], [6.367, 8.588, 9.983], [5.118, 6.359, 5.389], [9.864, 5.05, 6.138], [3.105, 9.173, 9.707], [0.745, 3.027, 9.788], [5.319, 0.98, 12.74], [4.776, 7.175, 13.031], [9.252, 0.925, 7.84], [0.346, 1.408, 5.707], [5.673, 2.37, 12.05], [6.62, 9.999, 7.703], [1.799, 3.466, 8.651], [5.679, 4.941, 7.477], [5.818, 0.955, 5.53], [0.623, 9.7, 10.975], [1.825, 1.175, 6.385], [5.672, 5.812, 12.722], [1.164, 7.209, 6.596], [4.845, 2.131, 6.08], [5.746, 4.946, 5.845], [5.948, 3.727, 9.754], [5.688, 10.252, 11.774], [1.703, 10.051, 6.39], [1.066, 3.273, 11.339], [7.111, 6.377, 12.382], [8.379, 7.292, 11.995], [7.984, 3.611, 11.37], [5.318, 7.782, 7.718], [0.31, 5.913, 7.17], [3.46, 8.271, 6.044], [3.784, 0.729, 13.27], [8.858, 8.914, 8.869], [5.643, 9.071, 8.652], [3.638, 7.839, 10.528], [2.117, 8.838, 8.469], [7.311, 4.863, 5.38], [4.976, 3.59, 5.328], [1.847, 2.175, 7.673], [2.095, 8.552, 6.87], [9.598, 7.588, 9.443], [9.92, 2.493, 15.55], [7.753, 0.359, 10.162], [9.296, 1.217, 6.21], [4.534, 5.433, 11.45], [3.208, 3.897, 9.328], [4.357, 10.012, 8.97], [9.771, 6.56, 8.195], [8.659, 6.804, 10.476], [6.4, 3.652, 8.161], [5.002, 7.804, 6.118], [8.697, 2.614, 5.634], [0.314, 8.189, 10.392], [8.28, 0.032, 5.661], [10.36, 0.237, 10.006], [0.193, 10.047, 12.488], [6.301, 0.834, 14.063], [9.019, 0.016, 9.147], [6.977, 9.684, 11.006], [2.219, 6.848, 12.626], [6.719, 10.214, 6.065], [3.318, 1.574, 5.807], [5.481, 2.404, 7.59], [7.943, 8.883, 12.01], [0.948, 7.937, 16.289], [8.514, 4.124, 6.192], [2.229, 9.989, 10.793], [6.064, 8.851, 5.441], [8.971, 3.372, 12.575], [5.916, 4.688, 13.849], [1.253, 4.799, 7.902], [3.603, 6.913, 11.873], [6.411, 2.691, 19.533], [9.034, 9.998, 17.152], [7.876, 2.688, 20.926], [7.151, 9.325, 16.436], [7.938, 4.514, 17.209], [1.158, 6.191, 19.537], [1.158, 9.695, 19.533], [1.161, 2.694, 19.543], [9.134, 9.704, 19.336], [3.922, 7.945, 21.292], [7.672, 1.014, 17.409], [9.447, 10.258, 15.26], [1.528, 4.529, 14.554], [6.728, 4.436, 21.355], [3.885, 9.705, 19.337], [10.119, 0.888, 13.821], [1.578, 1.379, 14.11], [3.92, 4.443, 21.303], [5.298, 7.939, 19.827], [7.881, 6.188, 20.925], [9.344, 4.574, 13.552], [1.483, 7.944, 21.345], [9.136, 2.692, 19.344], [5.292, 0.941, 19.825], [6.39, 4.778, 15.829], [10.209, 8.126, 17.5], [5.044, 1.055, 17.788], [10.542, 0.944, 19.828], [4.413, 1.865, 15.545], [5.767, 8.0, 15.94], [2.917, 0.341, 15.271], [6.734, 7.939, 21.351], [3.669, 6.051, 17.299], [6.079, 0.664, 16.141], [7.881, 9.692, 20.922], [3.863, 2.654, 17.292], [10.176, 1.03, 17.746], [2.183, 1.714, 16.664], [2.63, 6.191, 20.922], [6.408, 9.69, 19.537], [2.629, 2.692, 20.931], [9.168, 4.443, 21.299], [9.629, 7.193, 12.956], [1.477, 0.941, 21.354], [7.018, 2.726, 15.64], [5.096, 7.682, 17.704], [1.555, 9.285, 15.637], [10.4, 4.431, 17.467], [9.168, 0.94, 21.3], [5.178, 4.348, 17.515], [2.627, 4.312, 17.174], [9.197, 6.098, 17.045], [6.725, 0.941, 21.351], [4.814, 6.172, 15.662], [3.919, 0.944, 21.299], [1.48, 4.445, 21.357], [10.546, 7.944, 19.824], [8.785, 2.641, 17.179], [0.537, 5.825, 13.309], [10.544, 4.44, 19.831], [4.627, 9.651, 15.579], [9.135, 6.194, 19.34], [9.173, 7.945, 21.293], [3.888, 6.189, 19.339], [2.63, 9.696, 20.921], [3.886, 2.696, 19.345], [5.293, 4.437, 19.83], [2.171, 7.228, 17.038], [6.409, 6.187, 19.54], [1.118, 3.443, 16.026], [7.458, 6.584, 15.989], [8.406, 2.044, 13.418], [4.42, 4.253, 10.112], [7.133, 2.139, 14.205], [10.566, 6.749, 15.54], [6.609, 3.106, 11.068], [2.577, 1.639, 12.899], [10.353, 2.511, 12.192], [2.429, 2.612, 11.826], [0.843, 4.825, 11.649]]}, "run_times": ["melt and quench of 2 cells with the learned potential PET-MAD, 64 runs (152 atoms): 2,042 to 4,110 s each on 4 vCPUs (AMD EPYC, Intel Xeon).", "r²SCAN relaxation, 128 runs (152 atoms): 95 to 919 s each on 16 vCPUs (AMD EPYC, Intel Xeon).", "HSE06 single point, 4 runs (152 atoms): 384 to 696 s each on 16 vCPUs (AMD EPYC, Intel Xeon)."]}